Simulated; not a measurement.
{"material": "amorphous In₇₆Si₂₄ oxide", "family": "amorphous oxide semiconductors", "design": {"base": "In", "second": "Si", "second_percent": 24, "third": null, "third_percent": 0, "fourth": null, "fourth_percent": 0}, "nominal_atomic_percent": {"In": 29.01, "O": 61.83, "Si": 9.16}, "method": "One cell of this glass, which learned potentials quenched from the melt and DFT then relaxed. One cell's values scatter about the glass's. Springs kept the hot anions from pairing. So fast a quench leaves more disorder than a real glass has, and the composition may really crystallise or unmix. VASP then calculated the cells in r²SCAN+rVV10 at one k-point, without spin. A cell counts as relaxed if no force is over 0.15 eV/Å. A learned potential proposes how the ions follow a strain or a field, and directions in which it slides are pinned. That can leave one cell's modulus a fifth too high. The moduli are Voigt's averages, an upper bound. Neighbours are counted within 1.32 times the cation's usual distance to its three nearest anions, and their means are over the cations. The mean bond length averages each kind of bond's median. The formation energy is from the elements' crystals and molecules, whose runs had their own cutoff and k-meshes, with no correction. The electrons' responses are plain r²SCAN's. The spectrum is of independent electrons on a finer mesh, with the empty bands raised by HSE06's shift. Tauc's line is fitted where α is 30,000 to 200,000 per cm, and no gap is given where it ends well below the cells' lowest transitions. The index is at 633 nm, from ε∞ in a finite field, with that spectrum's dispersion.", "check_against_measurements": {"summary": "Against measurements on dense films and bulk glasses of oxides and oxynitrides, this method's mean error, and its root-mean-square error in a change, were: density 1% low and 5% (45 cases); Young's modulus 18% low and 21% (29 cases); index 1% high and 3% (34 cases); dielectric constant κ 3% low and 37% (76 cases); Tauc gap 13% low and 23% (31 cases, and 1 with no value). Over amorphous materials of all sorts, they were 1% high and 2% for 50 bond lengths, and 1% high and 13% for 53 coordination numbers. No formation energy or thermal conductivity was compared.", "properties": {"density": {"bar": "met", "least_change_taken_as_resolved": "12%"}, "Young's modulus": {"bar": "missed, with an error in a change of 21% (23% among films), against a bar of 11% and 64% for predicting no change", "least_change_taken_as_resolved": "26%"}, "refractive index": {"bar": "missed, with an error in a change of 4.1% among films, against a bar of 3.5% and 19% for predicting no change", "least_change_taken_as_resolved": "7%"}, "dielectric constant κ": {"bar": "missed, with an error in a change of 37% (45% among films), against a bar of 15% and 90% for predicting no change", "least_change_taken_as_resolved": "57%"}, "mean bond length": {"bar": "missed, with an error in a change of 2.7% among films, against a bar of 2% and 22% for predicting no change", "least_change_taken_as_resolved": "4%"}, "mean coordination number": {"bar": "missed, with an error in a change of 13% (15% among films), against a bar of 10% and 69% for predicting no change", "least_change_taken_as_resolved": "17%"}}}, "atoms_in_the_cell": {"In": 30, "O": 63, "Si": 9}, "density_g_per_cm3": 5.842, "youngs_modulus_gpa": 80.26, "mean_coordination": 5.205, "mean_bond_length_angstrom": 2.067, "formation_energy_ev_per_atom": -2.063, "bulk_modulus_gpa": 90.535, "shear_modulus_gpa": 29.676, "failures": [], "structure_from_the_learned_potential": {"cubic_cell_side_angstrom": 11.027, "positions_angstrom": {"In": [[10.98, 6.599, 9.43], [5.98, 4.168, 8.215], [9.652, 0.501, 9.236], [4.567, 9.887, 7.709], [6.268, 0.848, 10.508], [3.595, 7.177, 4.583], [6.875, 1.629, 6.983], [4.171, 1.728, 2.525], [7.288, 7.171, 9.079], [3.033, 0.554, 10.727], [1.867, 10.541, 3.897], [6.429, 7.283, 2.818], [4.414, 8.312, 10.628], [10.186, 2.622, 4.427], [0.817, 1.576, 1.557], [0.868, 1.014, 6.644], [1.357, 4.627, 6.174], [9.756, 8.67, 3.54], [1.33, 8.431, 6.28], [10.541, 5.726, 1.444], [0.989, 3.33, 9.44], [8.499, 3.688, 10.274], [9.538, 4.293, 7.492], [7.475, 3.719, 2.276], [4.957, 4.148, 4.731], [3.956, 6.68, 7.955], [8.938, 0.744, 1.5], [1.405, 8.812, 1.237], [6.512, 7.48, 5.953], [2.543, 5.854, 0.334]], "O": [[2.167, 2.302, 7.993], [7.478, 10.539, 0.635], [1.874, 9.745, 10.458], [6.355, 5.452, 1.684], [9.009, 5.701, 9.126], [0.085, 7.426, 0.392], [5.548, 10.854, 6.151], [6.156, 6.114, 7.566], [6.564, 0.255, 3.814], [9.529, 10.584, 7.371], [7.95, 6.912, 4.482], [2.351, 0.166, 1.815], [1.966, 10.425, 5.987], [4.008, 0.148, 3.943], [4.863, 2.075, 7.995], [0.748, 4.174, 4.254], [6.366, 4.033, 10.341], [2.642, 9.178, 8.04], [8.104, 8.165, 7.274], [8.895, 4.677, 1.006], [8.215, 8.315, 10.475], [5.964, 8.477, 1.081], [4.701, 1.434, 0.615], [7.48, 0.706, 8.852], [5.463, 8.372, 8.805], [2.841, 7.0, 9.641], [0.53, 4.952, 8.055], [5.457, 6.237, 4.435], [10.153, 6.537, 3.376], [7.861, 3.293, 8.163], [0.69, 4.992, 10.665], [10.412, 0.358, 0.159], [5.591, 6.428, 10.351], [3.255, 3.366, 5.963], [0.283, 9.668, 2.66], [8.035, 9.768, 5.357], [6.209, 3.485, 6.17], [3.178, 7.747, 1.242], [8.205, 8.367, 2.14], [4.513, 8.036, 6.395], [2.388, 2.837, 2.674], [8.358, 1.449, 5.36], [9.099, 10.844, 3.341], [2.32, 6.511, 6.368], [10.067, 2.624, 9.329], [1.837, 2.184, 10.896], [4.573, 10.582, 9.768], [5.683, 3.008, 3.17], [5.517, 8.875, 4.168], [3.839, 4.448, 8.263], [10.793, 2.876, 6.458], [8.688, 4.288, 3.948], [7.661, 2.213, 0.721], [1.462, 5.325, 2.075], [10.115, 2.339, 2.347], [0.618, 1.127, 4.523], [10.3, 8.67, 5.651], [4.092, 4.586, 0.603], [3.22, 5.09, 3.921], [0.292, 8.421, 8.448], [2.051, 8.388, 4.221], [0.738, 0.055, 8.591], [9.855, 5.593, 5.902]], "Si": [[1.99, 4.316, 3.21], [8.034, 0.128, 4.49], [5.556, 5.122, 0.263], [3.579, 2.976, 7.527], [9.065, 9.286, 6.579], [7.516, 8.918, 0.743], [5.342, 10.46, 4.534], [1.349, 9.599, 8.923], [9.165, 5.785, 4.466]]}}, "structure_relaxed_by_dft": {"cubic_cell_side_angstrom": 11.018, "positions_angstrom": {"In": [[10.955, 6.591, 9.433], [5.977, 4.171, 8.207], [9.658, 0.505, 9.232], [4.558, 9.886, 7.692], [6.264, 0.855, 10.483], [3.582, 7.167, 4.564], [6.88, 1.621, 6.98], [4.163, 1.731, 2.506], [7.276, 7.168, 9.065], [3.028, 0.562, 10.694], [1.876, 10.543, 3.899], [6.423, 7.277, 2.81], [4.402, 8.31, 10.623], [10.178, 2.622, 4.428], [0.811, 1.569, 1.565], [0.858, 1.004, 6.646], [1.374, 4.616, 6.181], [9.764, 8.67, 3.524], [1.33, 8.426, 6.274], [10.529, 5.728, 1.455], [0.993, 3.337, 9.442], [8.49, 3.688, 10.271], [9.536, 4.28, 7.493], [7.471, 3.717, 2.274], [4.958, 4.143, 4.726], [3.944, 6.687, 7.948], [8.923, 0.743, 1.501], [1.415, 8.814, 1.252], [6.503, 7.488, 5.944], [2.535, 5.852, 0.345]], "O": [[2.16, 2.291, 7.996], [7.47, 10.533, 0.626], [1.91, 9.711, 10.453], [6.344, 5.448, 1.682], [8.99, 5.695, 9.119], [0.091, 7.431, 0.4], [5.544, 10.852, 6.132], [6.147, 6.112, 7.543], [6.56, 0.254, 3.79], [9.559, 10.596, 7.35], [7.942, 6.913, 4.484], [2.365, 0.169, 1.803], [1.983, 10.421, 5.994], [4.0, 0.154, 3.934], [4.859, 2.053, 7.998], [0.742, 4.171, 4.265], [6.354, 4.025, 10.332], [2.644, 9.135, 8.029], [8.105, 8.17, 7.277], [8.879, 4.687, 1.011], [8.214, 8.301, 10.458], [5.961, 8.469, 1.072], [4.699, 1.444, 0.599], [7.486, 0.683, 8.834], [5.455, 8.364, 8.791], [2.833, 6.984, 9.641], [0.534, 4.954, 8.055], [5.451, 6.229, 4.43], [10.15, 6.538, 3.384], [7.854, 3.282, 8.162], [0.675, 4.984, 10.673], [10.407, 0.343, 0.167], [5.574, 6.42, 10.336], [3.253, 3.344, 5.96], [0.285, 9.692, 2.657], [8.021, 9.773, 5.367], [6.199, 3.468, 6.167], [3.185, 7.735, 1.265], [8.204, 8.359, 2.135], [4.504, 8.043, 6.374], [2.377, 2.834, 2.674], [8.347, 1.46, 5.345], [9.091, 10.83, 3.337], [2.323, 6.504, 6.355], [10.063, 2.623, 9.326], [1.824, 2.18, 10.89], [4.568, 10.579, 9.745], [5.681, 3.002, 3.164], [5.514, 8.87, 4.142], [3.834, 4.441, 8.249], [10.78, 2.861, 6.463], [8.682, 4.291, 3.95], [7.652, 2.211, 0.709], [1.457, 5.332, 2.088], [10.094, 2.347, 2.343], [0.607, 1.116, 4.52], [10.294, 8.667, 5.641], [4.078, 4.571, 0.615], [3.214, 5.082, 3.932], [0.284, 8.407, 8.448], [2.038, 8.384, 4.206], [0.761, 0.044, 8.6], [9.845, 5.59, 5.912]], "Si": [[1.982, 4.314, 3.215], [8.024, 0.132, 4.483], [5.542, 5.112, 0.263], [3.576, 2.958, 7.528], [9.066, 9.288, 6.575], [7.515, 8.912, 0.738], [5.337, 10.454, 4.515], [1.358, 9.571, 8.925], [9.157, 5.787, 4.472]]}}, "run_times": ["melt and quench on the learned potential PET-MAD-S 1.6 (with VASP's single points, to correct its pressure), 6 runs (97 to 102 atoms): 2,692 to 4,477 s each on 16 vCPUs (AMD EPYC, Intel Xeon).", "r²SCAN+rVV10 relaxation in VASP, 6 runs (97 to 102 atoms): 552 to 2,491 s each on 16 vCPUs (AMD EPYC, Intel Xeon).", "r²SCAN response to a field in VASP, 4 runs (97 to 102 atoms): 1,565 to 3,143 s each on 16 vCPUs (AMD EPYC, Intel Xeon).", "r²SCAN+rVV10 force constants in VASP, 4 runs (97 to 102 atoms): 561 to 1,087 s each on 16 vCPUs (AMD EPYC, Intel Xeon).", "r²SCAN+rVV10 elastic constants in VASP, 6 runs (97 to 102 atoms): 1,059 to 1,883 s each on 16 vCPUs (AMD EPYC, Intel Xeon).", "HSE06 levels in VASP, 4 runs (97 to 102 atoms): 198 to 372 s each on 16 vCPUs (AMD EPYC).", "r²SCAN optical spectrum in VASP, 4 runs (97 to 102 atoms): 1,248 to 1,760 s each on 16 vCPUs (AMD EPYC)."]}